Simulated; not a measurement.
{"series": "Al0.75Sc0.25N with 3 X on cation sites and 1 anion vacancy, in a cell of 48 formula units, stress-free", "what_changes": "the element X", "about": "These values are gathered from the members' own records, and the series may have further members that aren't given here. A pair of members is compared in the methods that have both. The methods disagree on it if two put it in opposite orders, each by more than any stated margin, and it's otherwise too close to tell if one is within that margin. Signs are counted likewise. A percentage is null where the mean size is within the margin. Agreement between methods doesn't show that they're right.", "quantities": [{"quantity": "the rock salt phase's energy over the wurtzite phase's, in meV per formula unit", "methods_and_checks": ["DFT, from structures that the learned potential PET-MAD proposed. Each semilocal functional has its own relaxations, and any other method is a single point on those of r²SCAN+rVV10. Rock salt's cations are always quasi-random. The nearest checks against measurements follow, for r²SCAN+rVV10. The dopant's share past which rock salt is lower than wurtzite, against where it first appears in films: 33% off on 4 values (mark 25%). This missed our marks. It's 49% against 35 to 40% in AlScN, 37% against 58% in ZnMgO, and 19% against 30% in AlCrN."], "members": [{"member": "Mg", "r²SCAN+rVV10": 106.1, "r²SCAN": 149.6, "PBEsol": 32.6, "LDA": 10.0, "HSE06": 113.6}, {"member": "Ca", "r²SCAN+rVV10": 145.1, "r²SCAN": 187.1, "PBEsol": 69.5, "LDA": 48.6, "HSE06": 155.4}, {"member": "Zn", "r²SCAN+rVV10": 148.6, "r²SCAN": 194.1, "PBEsol": 73.5, "LDA": 51.9, "HSE06": 159.3}, {"member": "Be", "r²SCAN+rVV10": 158.0, "r²SCAN": 200.4, "PBEsol": 78.3, "LDA": 57.3, "HSE06": 163.3}], "agreement": {"margin": 2.0, "all methods": {"on_each_member's_sign": {"agree": 4, "disagree": 0}, "on_each_pair's_order": {"agree": 6, "disagree": 0}}, "r²SCAN against r²SCAN+rVV10": {"on_each_member's_sign": {"agree": 4, "disagree": 0}, "on_each_pair's_order": {"agree": 6, "disagree": 0}, "mean_difference": 43.4, "mean_absolute_difference_as_percent_of_the_mean_size": 31.1, "mean_absolute_difference_in_changes_between_members_as_percent_of_their_mean_size": 7.3}, "PBEsol against r²SCAN+rVV10": {"on_each_member's_sign": {"agree": 4, "disagree": 0}, "on_each_pair's_order": {"agree": 6, "disagree": 0}, "mean_difference": -76.0, "mean_absolute_difference_as_percent_of_the_mean_size": 54.5, "mean_absolute_difference_in_changes_between_members_as_percent_of_their_mean_size": 12.0}, "LDA against r²SCAN+rVV10": {"on_each_member's_sign": {"agree": 4, "disagree": 0}, "on_each_pair's_order": {"agree": 6, "disagree": 0}, "mean_difference": -97.5, "mean_absolute_difference_as_percent_of_the_mean_size": 69.9, "mean_absolute_difference_in_changes_between_members_as_percent_of_their_mean_size": 8.8}, "HSE06 against r²SCAN+rVV10": {"on_each_member's_sign": {"agree": 4, "disagree": 0}, "on_each_pair's_order": {"agree": 6, "disagree": 0}, "mean_difference": 8.45, "mean_absolute_difference_as_percent_of_the_mean_size": 6.1, "mean_absolute_difference_in_changes_between_members_as_percent_of_their_mean_size": 11.9}}}, {"quantity": "the wurtzite phase's gap, in eV", "methods_and_checks": ["DFT, from structures that the learned potential PET-MAD proposed. Each semilocal functional has its own relaxations, and any other method is a single point on those of r²SCAN+rVV10. The gap counts a defect's level. The nearest checks against measurements follow. The HSE06 gap, against AlScN, AlBN, AlYN and ZnMgO films: 12% off on 13 values (mark 10%); the changes are 39% off; 7 of 8 go the right way. This missed our marks."], "members": [{"member": "Mg", "r²SCAN+rVV10": 1.71, "r²SCAN": 1.79, "PBEsol": 1.39, "LDA": 1.39, "HSE06": 2.38}, {"member": "Ca", "r²SCAN+rVV10": 2.51, "r²SCAN": 2.53, "PBEsol": 2.13, "LDA": 2.19, "HSE06": 3.23}, {"member": "Zn", "r²SCAN+rVV10": 2.03, "r²SCAN": 2.11, "PBEsol": 1.74, "LDA": 1.76, "HSE06": 2.75}, {"member": "Be", "r²SCAN+rVV10": 2.55, "r²SCAN": 2.67, "PBEsol": 2.16, "LDA": 2.16, "HSE06": 3.36}], "agreement": {"margin": 0.03, "all methods": {"on_each_member's_sign": {"agree": 4, "disagree": 0}, "on_each_pair's_order": {"agree": 5, "disagree": 0, "too_close_to_tell": 1}}, "r²SCAN against r²SCAN+rVV10": {"on_each_member's_sign": {"agree": 4, "disagree": 0}, "on_each_pair's_order": {"agree": 6, "disagree": 0}, "mean_difference": 0.075, "mean_absolute_difference_as_percent_of_the_mean_size": 3.4, "mean_absolute_difference_in_changes_between_members_as_percent_of_their_mean_size": 10.0}, "PBEsol against r²SCAN+rVV10": {"on_each_member's_sign": {"agree": 4, "disagree": 0}, "on_each_pair's_order": {"agree": 5, "disagree": 0, "too_close_to_tell": 1}, "mean_difference": -0.345, "mean_absolute_difference_as_percent_of_the_mean_size": 15.7, "mean_absolute_difference_in_changes_between_members_as_percent_of_their_mean_size": 12.0}, "LDA against r²SCAN+rVV10": {"on_each_member's_sign": {"agree": 4, "disagree": 0}, "on_each_pair's_order": {"agree": 5, "disagree": 0, "too_close_to_tell": 1}, "mean_difference": -0.325, "mean_absolute_difference_as_percent_of_the_mean_size": 14.8, "mean_absolute_difference_in_changes_between_members_as_percent_of_their_mean_size": 12.0}, "HSE06 against r²SCAN+rVV10": {"on_each_member's_sign": {"agree": 4, "disagree": 0}, "on_each_pair's_order": {"agree": 6, "disagree": 0}, "mean_difference": 0.73, "mean_absolute_difference_as_percent_of_the_mean_size": 33.2, "mean_absolute_difference_in_changes_between_members_as_percent_of_their_mean_size": 14.0}}}, {"quantity": "the barrier to uniform reversal by the layered hexagonal structure, in meV per formula unit", "methods_and_checks": ["DFT, from structures that the learned potential PET-MAD proposed. Each semilocal functional has its own relaxations, and any other method is a single point on those of r²SCAN+rVV10. A barrier is its top over the starting state, so it leaves out the larger climb from any lower structure on the way. Barriers have no measured values. The nearest checks against measurements follow, for r²SCAN+rVV10. The steepest slope of a uniform reversal's energy against its polarisation, in stress-free cells, against alloy films' coercive fields: 4.0 times as large on 9 values (mark 50%). This missed our marks. In clamped AlScN it's 6 times. Films switch by nuclei and moving walls. That slope's relative changes, against those of coercive fields: the changes are 39% off; 12 of 14 go the right way. This met our marks."], "members": [{"member": "Mg", "r²SCAN+rVV10": 90.4, "r²SCAN": 99.3, "PBEsol": 63.0, "LDA": 57.3, "HSE06": 90.4}, {"member": "Ca", "r²SCAN+rVV10": 88.1, "r²SCAN": 96.1, "PBEsol": 59.8, "LDA": 54.3, "HSE06": 86.8}, {"member": "Zn", "r²SCAN+rVV10": 121.3, "r²SCAN": 130.8, "PBEsol": 90.8, "LDA": 85.3, "HSE06": 121.3}, {"member": "Be", "note": "No value, as the reversed state had 1 of its 24 columns turn back."}], "agreement": {"margin": 2.0, "all methods": {"on_each_member's_sign": {"agree": 3, "disagree": 0}, "on_each_pair's_order": {"agree": 3, "disagree": 0}}, "r²SCAN against r²SCAN+rVV10": {"on_each_member's_sign": {"agree": 3, "disagree": 0}, "on_each_pair's_order": {"agree": 3, "disagree": 0}, "mean_difference": 8.8, "mean_absolute_difference_as_percent_of_the_mean_size": 8.8, "mean_absolute_difference_in_changes_between_members_as_percent_of_their_mean_size": 4.5}, "PBEsol against r²SCAN+rVV10": {"on_each_member's_sign": {"agree": 3, "disagree": 0}, "on_each_pair's_order": {"agree": 3, "disagree": 0}, "mean_difference": -28.7, "mean_absolute_difference_as_percent_of_the_mean_size": 28.8, "mean_absolute_difference_in_changes_between_members_as_percent_of_their_mean_size": 9.3}, "LDA against r²SCAN+rVV10": {"on_each_member's_sign": {"agree": 3, "disagree": 0}, "on_each_pair's_order": {"agree": 3, "disagree": 0}, "mean_difference": -34.3, "mean_absolute_difference_as_percent_of_the_mean_size": 34.3, "mean_absolute_difference_in_changes_between_members_as_percent_of_their_mean_size": 8.7}, "HSE06 against r²SCAN+rVV10": {"on_each_member's_sign": {"agree": 3, "disagree": 0}, "on_each_pair's_order": {"agree": 3, "disagree": 0}, "mean_difference": -0.433, "mean_absolute_difference_as_percent_of_the_mean_size": 0.4, "mean_absolute_difference_in_changes_between_members_as_percent_of_their_mean_size": 3.9}}}, {"quantity": "the barrier on the lowest free path found, in meV per formula unit", "methods_and_checks": ["DFT, from structures that the learned potential PET-MAD proposed. Each semilocal functional has its own relaxations, and any other method is a single point on those of r²SCAN+rVV10. A barrier is its top over the starting state, so it leaves out the larger climb from any lower structure on the way. On a free path the rows of atoms needn't reverse in step, so its barrier depends on the cell's size. The main method is r²SCAN+rVV10. The other methods have only the saddle that is highest in the main one. Barriers have no measured values. The nearest checks against measurements follow, for r²SCAN+rVV10. The steepest slope of a uniform reversal's energy against its polarisation, in stress-free cells, against alloy films' coercive fields: 4.0 times as large on 9 values (mark 50%). This missed our marks. In clamped AlScN it's 6 times. Films switch by nuclei and moving walls. That slope's relative changes, against those of coercive fields: the changes are 39% off; 12 of 14 go the right way. This met our marks."], "members": [{"member": "Mg", "r²SCAN+rVV10": 65.4, "r²SCAN": 63.9, "PBEsol": 60.1, "LDA": 59.2, "HSE06": 63.5}, {"member": "Ca", "r²SCAN+rVV10": 65.4, "r²SCAN": 62.4, "PBEsol": 62.1, "HSE06": 62.5}, {"member": "Zn", "r²SCAN+rVV10": 73.4, "r²SCAN": 72.9, "PBEsol": 67.0, "LDA": 67.6, "HSE06": 71.9}, {"member": "Be", "note": "No value, for a reason that its own record gives."}]}, {"quantity": "the polarisation that reverses by the layered hexagonal structure, in μC/cm²", "methods_and_checks": ["DFT, from structures that the learned potential PET-MAD proposed. Each semilocal functional has its own relaxations, and any other method is a single point on those of r²SCAN+rVV10. The nearest checks against measurements follow, for r²SCAN+rVV10. The polarisation, against the remanent one of AlScN, AlBN, AlYN, AlGdN, GaScN and ZnMgO films: 7% off on 15 values (mark 10%); the changes are 37% off; 6 of 6 go the right way. This met our marks."], "members": [{"member": "Mg", "r²SCAN+rVV10": 107.7, "r²SCAN": 108.5, "PBEsol": 106.3, "LDA": 106.7}, {"member": "Ca", "r²SCAN+rVV10": 101.4, "r²SCAN": 102.4, "PBEsol": 99.8, "LDA": 100.1}, {"member": "Zn", "r²SCAN+rVV10": 114.0, "r²SCAN": 114.3, "PBEsol": 113.0, "LDA": 114.1}, {"member": "Be", "note": "No value, as the reversed state had 1 of its 24 columns turn back."}], "agreement": {"margin": 0.3, "all methods": {"on_each_member's_sign": {"agree": 3, "disagree": 0}, "on_each_pair's_order": {"agree": 3, "disagree": 0}}, "r²SCAN against r²SCAN+rVV10": {"on_each_member's_sign": {"agree": 3, "disagree": 0}, "on_each_pair's_order": {"agree": 3, "disagree": 0}, "mean_difference": 0.7, "mean_absolute_difference_as_percent_of_the_mean_size": 0.6, "mean_absolute_difference_in_changes_between_members_as_percent_of_their_mean_size": 5.6}, "PBEsol against r²SCAN+rVV10": {"on_each_member's_sign": {"agree": 3, "disagree": 0}, "on_each_pair's_order": {"agree": 3, "disagree": 0}, "mean_difference": -1.33, "mean_absolute_difference_as_percent_of_the_mean_size": 1.2, "mean_absolute_difference_in_changes_between_members_as_percent_of_their_mean_size": 4.8}, "LDA against r²SCAN+rVV10": {"on_each_member's_sign": {"agree": 3, "disagree": 0}, "on_each_pair's_order": {"agree": 3, "disagree": 0}, "mean_difference": -0.733, "mean_absolute_difference_as_percent_of_the_mean_size": 0.7, "mean_absolute_difference_in_changes_between_members_as_percent_of_their_mean_size": 11.1}}}]}